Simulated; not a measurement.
{"formula": "IrO2", "space_group": "Pa-3", "property": "plasma frequency and Fermi velocity", "method": {"name": "r²SCAN", "program": "The DFT code and BoltzTraP2 26.3.1", "known_error": "In our tests on 28 metals, its plasma frequencies missed the measured ones by 13% in the median and were mostly too high, most of all in the magnets Fe and FeSn, at 1.7 and 2.6 times the measured."}, "notes": ["BoltzTraP2 interpolated the bands from 121 irreducible k-points. The sums over the Fermi surface are at 300 K, without spin–orbit coupling. The plasma frequency is Drude's, unscreened. All electrons are taken to have one mean free path λ, which isn't calculated. Correlations that make electrons heavier are left out.", "These are the figures of the magnetic order that is given, and can change much with that order.", "The remaining notes are on the crystal's structure and ground state.", "A real form can lie above another if it is made at high pressure or temperature. DFT can also misrank two forms, as r²SCAN puts rutile above anatase, and hcp Co above bcc.", "Without a U, r²SCAN can turn an insulating oxide or halide with moments into a metal.", "r²SCAN can give a metal moments that are too large, or that the real one lacks, and can choose the wrong order."], "caution": "The crystal's structure or ground state is in some doubt; see the notes after the results.", "structure": {"cell": {"a": 4.884}, "sites": [["Ir", "4a", 0, 0, 0], ["O", "8c", 0.3494, 0.3494, 0.3494]], "relaxed_in": "r²SCAN", "starting_structure": "a calculated one from the Materials Project"}, "values": {"plasma_frequency_eV": 3.13, "rms_fermi_velocity_1e5_m_per_s": 2.77, "resistivity_times_mean_free_path_1e-16_ohm_m2": 14.7, "spin_polarisation_of_current_percent": -3}, "ground_state": {"method": "r²SCAN", "program": "dft", "energy_above_hull_meV_per_atom": 82, "magnetic_order": "ferromagnetic"}, "notes_on_the_results": {"notes": ["The mean plasma frequency is 2.17 eV for the majority spin and 2.25 eV for the minority spin, which add in squares. In these sums the two spins have 0.30 and 0.18 states per eV and atom, with root-mean-square velocities of 2.43 and 3.25 × 10⁵ m/s. With one relaxation time, the current's spin polarisation is 3%, in favour of the minority spin.", "The remaining notes are on the crystal's structure and ground state.", "The crystal lies 82 meV per atom above another structure of this formula, a measured one (COD 2101854) in space group P4_2/mnm.", "Spin–orbit coupling takes the ground state's density of states at the Fermi level from 0.48 to 0.61 per eV per atom."]}, "run_times": {"this_property": ["r²SCAN single point with band energies, 3 runs (12 atoms, 864 k-points, spin-polarised): from 12 s (bands at 121 k-points) to 24 s (bands at 320 k-points) on 16 vCPUs (AMD EPYC), summing to 55 s.", "BoltzTraP2, band interpolation and Boltzmann transport, 2 runs (12 atoms): 4 s (9 bands, 48 irreducible k-points) and 4 s (10 bands, 121 irreducible k-points) on 4 vCPUs (Intel Xeon).", "Together these used 15 vCPU-minutes."]}}